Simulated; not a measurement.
{"formula": "EuBi2S4", "space_group": "Pnma", "property": "surface energy and work function", "of": {"face": "(0 0 1)", "termination": "S, with BiS at 1.14 Å beneath it as cut"}, "method": {"name": "r²SCAN on a slab", "program": "dft", "known_error": "In our r²SCAN tests on four faces of Fe and Ni, work functions were 0.25 to 1.0 eV too low, and Fe's mean surface energy matched measurement; other magnets' are untested."}, "notes": ["The slab was started in the crystal's magnetic order, and no other was tried at the face.", "The surface stress is rough: in our test on one face of a metal, it went from 0.8 to 1.9 N/m with the mesh and the thickness.", "The moments are sizes, for each element's outermost atoms, however deep those lie. Each is within a sphere whose radius is about 0.4 of its atom's shortest bond, so a change in that bond at the face changes the value by that alone.", "The cut breaks 16.8 Bi–S (2.78 to 3.00 Å) bonds per nm², for the two new faces together.", "The slab is bare and stoichiometric. A learned potential (PET-OMat) chose its cut and starting positions, from which r²SCAN relaxed it. A reconstruction may have been missed, and no other thickness was tried.", "The values leave out spin–orbit coupling.", "The remaining notes are on the crystal's structure and ground state.", "r²SCAN can make the volume of a compound of divalent Eu 5% too small.", "r²SCAN puts europium's filled 4f states too high, so the real gap may be much wider than r²SCAN's.", "r²SCAN can choose the wrong magnetic order, or give one to a crystal that really has none."], "caution": "The crystal's structure or ground state is in some doubt; see the notes after the results.", "structure": {"cell": {"a": 11.653, "b": 4.082, "c": 14.579}, "sites": [["Eu", "4c", 0.2319, 0.25, 0.1533], ["Bi", "4c", 0.3878, 0.25, 0.405], ["Bi", "4c", 0.4356, 0.25, 0.8916], ["S", "4c", 0.1755, 0.25, 0.514], ["S", "4c", 0.2409, 0.25, 0.8005], ["S", "4c", 0.4448, 0.25, 0.59], ["S", "4c", 0.4847, 0.25, 0.2118]], "relaxed_in": "r²SCAN", "starting_structure": "a calculated one from the Materials Project", "slab": {"atoms": 28, "thickness_A": 14.6, "surface_cell": {"a": 4.08, "b": 11.65, "gamma": 90.0}}}, "values": {"surface_energy_J_per_m2": 0.46, "work_function_eV": 4.31, "tensile_surface_stress_averaged_over_directions_N_per_m": -0.5, "outer_atoms_move_out_from_slab_middle_A": {"S": -0.18}, "moment_within_spheres_of_topmost_atoms_μB": {"Eu": 6.69}, "their_moment_within_spheres_in_the_crystal_μB": {"Eu": 6.81}}, "ground_state": {"method": "r²SCAN", "program": "dft", "energy_above_hull_meV_per_atom": 20, "magnetic_order": "ferromagnetic", "kind_of_order_is_decided_in_this_method": false}, "notes_on_the_results": {"notes": ["Another cut of this face gives 0.46 J/m².", "The remaining notes are on the crystal's structure and ground state.", "Learned potentials relaxed some other structures of this formula and put them higher, and DFT didn't calculate them, so one may still be lower.", "The magnetic order is undecided, since the lowest states are too close to rank with confidence."]}, "run_times": {"this_property": ["The learned potential PET-OMat, first guess at the structure, which DFT may not use (28 atoms): 10 s on 4 vCPUs (Intel Xeon).", "The learned potential PET-OMat, screening and relaxations of candidate slabs, 4 runs: from 73 s (at most 96 atoms, 1 face) to 5.3 min (at most 96 atoms, 12 faces) on 16 vCPUs (Intel Xeon), summing to 11 min.", "r²SCAN relaxation in a fixed cell, 5 runs (spin-polarised, cell with vacuum): from 1.8 min (56 atoms, 18 k-points, 7 steps) to 13 min (56 atoms, 18 k-points, 8 steps) on 16 vCPUs, summing to 25 min.", "r²SCAN single point, 8 runs (spin-polarised): from 1.8 min (28 atoms, 70 k-points, cell with vacuum) to 5.5 min (56 atoms, 42 k-points, cell with vacuum) on 16 vCPUs (Intel Xeon), summing to 27 min.", "Together these used 17 vCPU-hours.", "These runs were for 5 cuts of its faces together."]}}